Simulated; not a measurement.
{"formula": "Y5Ni2Se2", "space_group": "Cmce", "property": "plasma frequency and Fermi velocity", "method": {"name": "r²SCAN", "program": "The DFT code and BoltzTraP2 26.3.1", "known_error": "In our tests on 28 metals, its plasma frequencies missed the measured ones by 13% in the median and were mostly too high, most of all in the magnets Fe and FeSn, at 1.7 and 2.6 times the measured."}, "notes": ["BoltzTraP2 interpolated the bands from 1630 irreducible k-points. The sums over the Fermi surface are at 300 K, without spin–orbit coupling. The plasma frequency is Drude's, unscreened. All electrons are taken to have one mean free path λ, which isn't calculated. Correlations that make electrons heavier are left out."], "values": {"plasma_frequency_eV": 1.87, "rms_fermi_velocity_1e5_m_per_s": 2.13, "resistivity_times_mean_free_path_1e-16_ohm_m2": 32.5, "lowest_plasma_frequency_eV": 1.25, "highest_plasma_frequency_eV": 2.25, "resistivity_times_mean_free_path_along_best_axis_1e-16_ohm_m2": 23.9, "resistivity_times_mean_free_path_along_worst_axis_1e-16_ohm_m2": 60.5}, "structure": {"cell": {"a": 14.873, "b": 7.466, "c": 7.468}, "sites": [["Y", "4a", 0, 0, 0], ["Y", "16g", 0.1263, 0.1603, 0.3423], ["Ni", "8f", 0, 0.1322, 0.6306], ["Se", "8d", 0.2044, 0, 0]], "relaxed_in": "r²SCAN", "starting_structure": "a calculated one from the Alexandria database"}, "ground_state": {"method": "r²SCAN", "program": "dft", "energy_above_hull_meV_per_atom": 76, "magnetic_order": "none"}, "notes_on_the_results": {"notes": ["The plasma frequency is 2.25 eV along c, 1.96 along b and 1.25 along a, with a root mean square of 1.87. On their own k-mesh, these sums have 0.68 states per eV and atom at the Fermi level.", "The resistivity times λ is 23.9 × 10⁻¹⁶ Ω m² along c, 29.6 along b and 60.5 along a, with a harmonic mean of 32.5."]}, "run_times": {"this_property": ["r²SCAN single point with band energies, 10 runs (18 atoms, 144 k-points): from 10 s (bands at 42 k-points) to 83 s (bands at 320 k-points) on 16 vCPUs, summing to 8.6 min.", "BoltzTraP2, band interpolation and Boltzmann transport, 5 runs (18 atoms, 10 bands): from 2 s (42 irreducible k-points) to 15 s (1,630 irreducible k-points) on 4 vCPUs (AMD EPYC), summing to 26 s.", "Together these used 2.3 vCPU-hours."]}}